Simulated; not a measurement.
{"series": "β-Hydride elimination from nPr in MH3(nPr), in the gas", "what_changes": "the central atom, M", "about": "These values are gathered from the members' own records, and the series may have further members that aren't given here. A pair of members is compared in the methods that have both. The methods disagree on it if two put it in opposite orders, each by more than any stated margin, and it's otherwise too close to tell if one is within that margin. Signs are counted likewise. A percentage is null where the mean size is within the margin. Agreement between methods doesn't show that they're right.", "quantities": [{"quantity": "the reaction's enthalpy at 298 K, in kJ/mol", "methods_and_checks": ["Single points, in Gaussian bases, on PBE0-D3(BJ) structures, with shared vibrational and spin–orbit terms. CCSD(T) is in a triple-zeta basis, with MP2's correction to quadruple zeta. A member may never have been made. The check that follows covers only the members that are marked as within it. On 16 measured enthalpies of reductive elimination (of H2, CH4, SiH4 or a halogen, mostly from groups 13 and 14), ωB97M-V is off by a mean of 11 kJ/mol (3.7%), and passes the marks that were set beforehand."], "members": [{"member": "SiH3(nPr)", "ωB97M-V": 112.4, "PBE0-D3(BJ)": 123.8, "r²SCAN-D4": 114.7, "ωB97M(2)": 112.9, "CCSD(T)": 108.0}, {"member": "GeH3(nPr)", "ωB97M-V": 98.7, "PBE0-D3(BJ)": 110.0, "r²SCAN-D4": 100.4, "ωB97M(2)": 101.4, "CCSD(T)": 98.6}, {"member": "SnH3(nPr)", "ωB97M-V": 92.6, "PBE0-D3(BJ)": 103.7, "r²SCAN-D4": 94.6, "ωB97M(2)": 95.9, "CCSD(T)": 93.9}], "agreement": {"margin": 4.0, "all methods": {"on_each_member's_sign": {"agree": 3, "disagree": 0}, "on_each_pair's_order": {"agree": 3, "disagree": 0}}, "PBE0-D3(BJ) against ωB97M-V": {"on_each_member's_sign": {"agree": 3, "disagree": 0}, "on_each_pair's_order": {"agree": 3, "disagree": 0}, "mean_difference": 11.3, "mean_absolute_difference_as_percent_of_the_mean_size": 11.1, "mean_absolute_difference_in_changes_between_members_as_percent_of_their_mean_size": 1.5}, "r²SCAN-D4 against ωB97M-V": {"on_each_member's_sign": {"agree": 3, "disagree": 0}, "on_each_pair's_order": {"agree": 3, "disagree": 0}, "mean_difference": 2.0, "mean_absolute_difference_as_percent_of_the_mean_size": 2.0, "mean_absolute_difference_in_changes_between_members_as_percent_of_their_mean_size": 3.0}, "ωB97M(2) against ωB97M-V": {"on_each_member's_sign": {"agree": 3, "disagree": 0}, "on_each_pair's_order": {"agree": 3, "disagree": 0}, "mean_difference": 2.17, "mean_absolute_difference_as_percent_of_the_mean_size": 2.1, "mean_absolute_difference_in_changes_between_members_as_percent_of_their_mean_size": 14.1}, "CCSD(T) against ωB97M-V": {"on_each_member's_sign": {"agree": 3, "disagree": 0}, "on_each_pair's_order": {"agree": 3, "disagree": 0}, "mean_difference": -1.07, "mean_absolute_difference_as_percent_of_the_mean_size": 1.9, "mean_absolute_difference_in_changes_between_members_as_percent_of_their_mean_size": 28.8}}}, {"quantity": "the saddle point's enthalpy over the separate reactants at 298 K, in kJ/mol", "methods_and_checks": ["Single points, in Gaussian bases, on PBE0-D3(BJ) structures, with shared vibrational and spin–orbit terms. CCSD(T) is in a triple-zeta basis, with MP2's correction to quadruple zeta. A member may never have been made. The check that follows covers only the members that are marked as within it. A check on 9 measured activation energies (of β-hydride elimination from alkyls of B, Al and Ga, and of the decay of SiH4, Si2H6 and GeH4) missed its marks, as only 5 gave a saddle in PBE0. With ωB97M-V added for such saddles, 9 of the same cases give one, and ωB97M-V is off by a mean of 10 kJ/mol (6.3%), and most on Si2H6, whose saddle lies under its products. Its changes between like molecules are 83% off, and too few are clear for a verdict."], "members": [{"member": "SiH3(nPr)", "ωB97M-V": 311.2, "PBE0-D3(BJ)": 300.1, "r²SCAN-D4": 291.2, "ωB97M(2)": 320.2, "CCSD(T)": 318.0}, {"member": "GeH3(nPr)", "note": "PBE0-D3(BJ) gave no saddle here that could be followed down to both sides, so for this barrier the structures and vibrations of the saddle and the reactants are ωB97M-V's.", "ωB97M-V": 335.9, "PBE0-D3(BJ)": 320.8, "r²SCAN-D4": 309.7, "ωB97M(2)": 341.7, "CCSD(T)": 333.9}, {"member": "SnH3(nPr)", "ωB97M-V": 329.0, "PBE0-D3(BJ)": 320.2, "r²SCAN-D4": 307.7, "ωB97M(2)": 336.6, "CCSD(T)": 334.4}], "agreement": {"margin": 4.0, "all methods": {"on_each_member's_sign": {"agree": 3, "disagree": 0}, "on_each_pair's_order": {"agree": 2, "disagree": 0, "too_close_to_tell": 1}}, "PBE0-D3(BJ) against ωB97M-V": {"on_each_member's_sign": {"agree": 3, "disagree": 0}, "on_each_pair's_order": {"agree": 2, "disagree": 0, "too_close_to_tell": 1}, "mean_difference": -11.7, "mean_absolute_difference_as_percent_of_the_mean_size": 3.6, "mean_absolute_difference_in_changes_between_members_as_percent_of_their_mean_size": 25.5}, "r²SCAN-D4 against ωB97M-V": {"on_each_member's_sign": {"agree": 3, "disagree": 0}, "on_each_pair's_order": {"agree": 2, "disagree": 0, "too_close_to_tell": 1}, "mean_difference": -22.5, "mean_absolute_difference_as_percent_of_the_mean_size": 6.9, "mean_absolute_difference_in_changes_between_members_as_percent_of_their_mean_size": 25.1}, "ωB97M(2) against ωB97M-V": {"on_each_member's_sign": {"agree": 3, "disagree": 0}, "on_each_pair's_order": {"agree": 3, "disagree": 0}, "mean_difference": 7.47, "mean_absolute_difference_as_percent_of_the_mean_size": 2.3, "mean_absolute_difference_in_changes_between_members_as_percent_of_their_mean_size": 13.0}, "CCSD(T) against ωB97M-V": {"on_each_member's_sign": {"agree": 3, "disagree": 0}, "on_each_pair's_order": {"agree": 2, "disagree": 0, "too_close_to_tell": 1}, "mean_difference": 3.4, "mean_absolute_difference_as_percent_of_the_mean_size": 1.5, "mean_absolute_difference_in_changes_between_members_as_percent_of_their_mean_size": 35.6}}}]}